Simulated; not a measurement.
{"formula": "SiAsS", "space_group": "P-1", "property": "relaxed structure and formation energy", "method": {"name": "r²SCAN+rVV10", "program": "dft", "known_error": "On layered crystals in our tests, it missed measured formation enthalpies by 0.08 eV per atom and volumes by 1.9% on average. Its competing phases and elements may have used any of our builds. Put on one zero, their energies agreed within 0.13 meV per atom in nine of ten, but about one magnetic run in fifty ended in another state."}, "notes": ["A learned potential took the relaxation's first steps, and DFT finished it. No distortion of lower symmetry was looked for, except any that an order of spins or orbitals brings, so the crystal may be unstable against one.", "The hull is built from a list of measured and predicted phases of these elements, in the same method. Most of those were relaxed by a learned potential and then loosely by DFT, which in a few left the potential's cell as it was.", "Our list of phases has no other structure of this formula, so none was compared.", "The gap in r²SCAN+rVV10 is typically 20 to 30% too narrow, by our tests."], "structure": {"cell": {"a": 4.395, "b": 5.847, "c": 6.075, "alpha": 66.33, "beta": 78.28, "gamma": 89.91}, "sites": [["Si", "2i", 0.0006, 0.2602, 0.4987], ["As", "2i", 0.4016, 0.0789, 0.3075], ["S", "2i", 0.1311, 0.3933, 0.7529]], "relaxed_in": "r²SCAN+rVV10", "before_relaxation": {"source": "a calculated one from the Alexandria database", "space_group": "P-1", "cell": {"a": 4.48, "b": 5.899, "c": 6.7, "alpha": 67.64, "beta": 80.69, "gamma": 89.97}, "sites": [["Si", "2i", 0.0001, 0.2608, 0.4996], ["As", "2i", 0.3882, 0.0737, 0.3283], ["S", "2i", 0.1367, 0.4003, 0.7298]]}}, "values": {"formation_energy_eV_per_atom": -0.362, "energy_above_hull_meV_per_atom": 67, "cohesive_energy_eV_per_atom": 4.01, "band_gap_eV": 1.48, "gap_is_direct": false, "least_direct_gap_eV": 2.03, "density_g_per_cm3": 3.22, "volume_Å3_per_atom": 23.24, "magnetic_order": "none", "dimensions_of_bonding": 2, "is_polar": false, "nearest_neighbours_Å": {"Si–S": 2.16, "Si–As": 2.39}, "neighbours": {"Si": "2 S at 2.16 Å (99° apart) and 2 As at 2.39 Å [SiS₂As₂ tetrahedron, angles 99 to 115°]", "As": "2 Si at 2.39 Å and 1 As at 2.48 Å", "S": "2 Si at 2.16 Å (81° apart)"}, "shortest_distances_of_other_pairs_Å": {"Si–Si": 2.81}, "lowest_mixture_of_other_formulas": [{"formula": "SiAs2", "space_group": "Pbam", "share_of_atoms": 0.5, "formation_energy_eV_per_atom": -0.104, "structure_is_from": "the Materials Project"}, {"formula": "SiS2", "space_group": "P2_1/c", "share_of_atoms": 0.5, "formation_energy_eV_per_atom": -0.753, "structure_is_from": "the Materials Project"}], "energy_above_that_mixture_meV_per_atom": 67}, "notes_on_the_results": {"notes": ["Through its 2 As and 2 S, Si shares edges with 2 Si.", "The strongest bonds, judged by their lengths, form layers, and the shortest contact between those is As–S at 3.58 Å.", "The formation energy is relative to diamond Si, grey As and orthorhombic S₈.", "The SiS₂ in the mixture lies 7 meV per atom below a measured form, which is in space group Ibam (COD 1010272).", "No moments survive from a start with parallel spins.", "The band gap is indirect, from the zone-boundary point k = (0.5, 0, 0.5) to a point near k = (0.16, −0.02, 0.38). The least direct gap lies at a point near k = (0.24, −0.02, 0.39). Here k is in the reciprocal axes of the conventional cell."]}, "run_times": {"relaxation_and_ground_state": ["The learned potential PET-MAD, first guess at the structure, which DFT may not use (6 atoms): 17 s on 4 vCPUs (AMD EPYC).", "r²SCAN+rVV10 single point (6 atoms, 60 k-points, spin-polarised): 11 s on 4 vCPUs (AMD EPYC).", "r²SCAN+rVV10 relaxation, 2 runs (6 atoms): 8 s (60 k-points, 10 steps) and 13 s (300 k-points, 6 steps) on 16 vCPUs (AMD EPYC).", "r²SCAN+rVV10 single point with band energies (6 atoms, 80 k-points, bands at 246 k-points): 7 s on 16 vCPUs (AMD EPYC).", "r²SCAN+rVV10 single point with band energies, 2 runs (6 atoms, 80 k-points): 7 s (bands at 38 k-points) and 7 s (bands at 15 k-points) on 4 vCPUs.", "Together these used 10 vCPU-minutes."]}}